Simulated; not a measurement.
{"formula": "Y2ScVO6", "space_group": "R3", "property": "dielectric response", "method": {"name": "r²SCAN+U (U = 1 eV on V) finite displacements for the vibrations and the Born charges, by forces and Berry phases, and HSE06 perturbation theory for the electronic permittivity, at 0 K, in its magnetic order and averaged over that order's domains", "program": "dft", "known_error": "In our tests of this method on magnetic insulators in which HSE06 gave a value, most of them with a U, the electronic permittivity was typically 5% from the measured one (12 crystals, whose mean errors reached 10%), and the static one typically 7% (15, many measured at room temperature, whose mean errors reached 21%)."}, "notes": ["Perturbation theory here doesn't take r²SCAN with spin, so the electronic permittivity is HSE06's, on the same structure.", "The indices and the reflectance, at normal incidence, hold well below the gap and above the vibrations, and the polarisability is by Clausius and Mossotti's relation. A single permittivity is a mean over directions, and the single index and the reflectance follow from the mean electronic permittivity. The principal indices are listed lowest first, and the birefringence is their spread.", "Tensors have x along a and y in the plane of a and b, and a Born tensor is that of the atom at its site's listed position, with a row for each direction of the field. An element's sites are numbered in the structure's order.", "The listed frequencies are harmonic, at Γ and transverse, with each degenerate set given once. Stability away from Γ wasn't calculated.", "The static permittivity is for a cell that keeps its shape, so it leaves out any part from a piezoelectric strain.", "The remaining notes are on the crystal's structure and ground state.", "In our tests on oxides, the gap in r²SCAN with a U missed measured ones by 0.5 eV on average, and was about as often too wide as too narrow.", "r²SCAN+U can choose the wrong magnetic order, or give one to a crystal that really has none."], "caution": "The crystal's structure or ground state is in some doubt; see the notes after the results.", "structure": {"cell": {"a": 5.496, "c": 14.077}, "sites": [["Y", "3a", 0, 0, 0], ["Y", "3a", 0, 0, 0.4969], ["Sc", "3a", 0, 0, 0.2209], ["V", "3a", 0, 0, 0.7179], ["O", "9b", 0.0639, 0.3464, 0.7876], ["O", "9b", 0.0702, 0.7121, 0.2898]], "relaxed_in": "r²SCAN+U (U = 1 eV on V)", "starting_structure": "a calculated one from the Alexandria database"}, "values": {"static_permittivity": 19.1, "electronic_permittivity": 4.19, "ionic_permittivity": 14.9, "refractive_index": 2.05, "principal_refractive_indices": [2.005, 2.069, 2.069], "birefringence": 0.063, "reflectance_below_the_gap": 0.118, "electronic_polarisability_Å3_per_formula_unit": 15.1, "static_permittivity_tensor": [[20.0, 0, 0], [0, 20.0, 0], [0, 0, 17.2]], "electronic_permittivity_tensor": [[4.28, 0, 0], [0, 4.28, 0], [0, 0, 4.02]], "born_charges_e": [{"site": "Y1", "mean": 3.91, "tensor": [[4.14, -0.15, 0], [0.15, 4.14, 0], [0, 0, 3.44]]}, {"site": "Y2", "mean": 3.85, "tensor": [[4.01, 0.16, 0], [-0.16, 4.01, 0], [0, 0, 3.53]]}, {"site": "Sc", "mean": 4.03, "tensor": [[4.12, -0.28, 0], [0.28, 4.12, 0], [0, 0, 3.86]]}, {"site": "V", "mean": 3.57, "tensor": [[3.63, 0.16, 0], [-0.16, 3.63, 0], [0, 0, 3.46]]}, {"site": "O1", "mean": -2.63, "tensor": [[-2.39, 0.03, 0.4], [0.09, -3.14, -0.71], [0.41, -0.58, -2.37]]}, {"site": "O2", "mean": -2.49, "tensor": [[-2.68, 0.23, -0.21], [0.1, -2.39, 0.46], [-0.35, 0.67, -2.4]]}], "infrared_active_frequencies_cm-1": [168, 177, 211, 224, 261, 284, 318, 318, 358, 365, 368, 404, 417, 458, 490, 523, 533, 671], "permittivity_that_each_adds": [0.0, 1.09, 1.7, 3.44, 0.33, 1.75, 1.89, 0.58, 0.0, 0.02, 0.47, 0.45, 2.66, 0.0, 0.34, 0.19, 0.0, 0.0], "other_optical_frequencies_cm-1": [], "highest_polar_longitudinal_frequency_cm-1": 704}, "ground_state": {"method": "r²SCAN+U", "program": "dft", "energy_above_hull_meV_per_atom": 59, "magnetic_order": "antiferromagnetic", "kind_of_order_is_decided_in_this_method": false}, "notes_on_the_results": {"notes": ["Of the 14.9 that the ions add to the mean permittivity, 3.44 comes from the vibration at 224 cm⁻¹ (kinetic energy 45% O, 39% Y and 12% V), 2.66 from that at 417 cm⁻¹ (81% O and 12% Sc) and 1.89 from that at 318 cm⁻¹ (50% O, 31% Sc and 19% V). The lowest vibration that adds 0.1 or more is at 177 cm⁻¹ (84% Y and 15% O), and adds 1.09. The polar vibrations' mean frequency, weighted by what each adds and taken over inverse squares, is 263 cm⁻¹.", "The lowest optical vibration's kinetic energy is 90% Y, and the highest one's 100% O.", "For comparison, the crystal was relaxed again and calculated wholly in PBEsol, with a U of 2.4 eV on V. Its volume there is 1.6% smaller. Its gap on the k-mesh is then 1.50 eV. That gives a mean electronic permittivity of 4.96 and a static one of 17.6, with the lowest vibration at 165 cm⁻¹. That relaxation, and any run in PBEsol with phonons or Berry phases, count in this record's times, but not in its values.", "The remaining notes are on the crystal's structure and ground state.", "The magnetic order is undecided, since the lowest states are too close to rank with confidence.", "The gap depends on the order: in r²SCAN+U and on the same k-points, another state, with a net moment of 2.0 μB per formula unit, has a gap that is 0.07 eV narrower."]}, "run_times": {"this_property": ["r²SCAN+U finite-difference Γ-point phonons with their ground state (20 atoms, 75 k-points, spin-polarised): 36 min on 16 vCPUs (AMD EPYC).", "r²SCAN+U single point with Berry-phase polarisation, 61 runs (20 atoms, 90 k-points, spin-polarised): 24 to 90 s each on 16 vCPUs, summing to 49 min.", "HSE06 single point (20 atoms, 24 k-points, spin-polarised): 6.0 min on 16 vCPUs (Intel Xeon).", "HSE06 DFPT permittivity and Born charges with their ground state (20 atoms, 24 k-points, further k-points of its own for the field's response, spin-polarised): 21 min on 32 vCPUs (Intel Xeon).", "PBEsol+U single point, 4 runs (20 atoms, spin-polarised): from 28 s (24 k-points, light settings) to 93 s (48 k-points) on 4 vCPUs (Intel Xeon), summing to 3.8 min.", "PBEsol+U single point (20 atoms, 168 k-points, spin-polarised): 33 s on 16 vCPUs (AMD EPYC).", "PBEsol+U search for the lowest filling of the orbitals, 2 runs (20 atoms, 12 k-points, spin-polarised, light settings): 18 s to 1.8 min each on 4 vCPUs (Intel Xeon).", "PBEsol+U relaxation (20 atoms, 48 k-points, spin-polarised, 13 steps): 43 s on 16 vCPUs (AMD EPYC).", "PBEsol+U single point with band energies, 2 runs (20 atoms, 168 k-points, spin-polarised): 27 s (bands at 15 k-points) and 49 s (bands at 133 k-points) on 16 vCPUs.", "PBEsol+U DFPT Γ-point phonons, permittivity and Born charges with their ground state (20 atoms, 75 k-points, 144-point k-mesh for the field's response in a reduced basis, spin-polarised): 2.0 h on 16 vCPUs (Intel Xeon).", "Together these used 69 vCPU-hours."]}}